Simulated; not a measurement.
{"formula": "Sc5Zr5Sn6", "space_group": "Amm2", "property": "Bader charges", "method": {"name": "r²SCAN, with Bader's analysis of the density", "program": "our DFT code", "known_error": "In our tests on over 100 crystals, our DFT code's and VASP's mean charges of an element differed by 0.01 e in the median, and by about 0.3 e at most, in perchlorates, where our DFT code's match a calculation with all the electrons."}, "notes": ["Sites are numbered by element in the order of the structure's list, and are given only where an element's atoms differ by 0.05 e or more.", "A Bader charge is not an oxidation state: in a salt it's usually smaller, and in an alloy it also counts how the atoms share the space.", "Our own script averages the atoms' charges, and gives any maximum of the density on a bond between two like atoms of a non-metal or metalloid to those atoms.", "Electrons between the atoms, as in an electride, count as an atom's unless the density has a maximum there.", "The values leave out spin–orbit coupling."], "structure": {"cell": {"a": 5.9, "b": 14.579, "c": 8.463}, "sites": [["Sc", "2a", 0, 0, 0], ["Sc", "8f", 0.2507, 0.1675, 0.2583], ["Zr", "2b", 0.5, 0, 0.5155], ["Zr", "4d", 0, 0.1206, 0.6345], ["Zr", "4e", 0.5, 0.1205, 0.8763], ["Sn", "2a", 0, 0, 0.3617], ["Sn", "2b", 0.5, 0, 0.1496], ["Sn", "4d", 0, 0.1952, 0.9545], ["Sn", "4e", 0.5, 0.1968, 0.5603]], "relaxed_in": "r²SCAN", "starting_structure": "a calculated one from the Alexandria database"}, "values": {"mean_charges_e": {"Sc": 1.37, "Zr": 1.0, "Sn": -1.98}, "charges_of_unlike_sites_e": {"Sc1": 1.42, "Sc2": 1.36}, "mean_basin_volumes_Å3": {"Sc": 12.4, "Zr": 20.5, "Sn": 33.2}}, "ground_state": {"method": "r²SCAN", "program": "our DFT code", "energy_above_hull_meV_per_atom": 20, "magnetic_order": "none"}, "run_times": {"this_property": ["Our DFT code, r²SCAN single point with Bader charges (16 atoms, 252 k-points): 30 s on 16 vCPUs (AMD EPYC)."]}}